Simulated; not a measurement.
{"formula": "RhGa2", "space_group": "Pnma", "property": "relaxed structure and formation energy", "method": {"name": "r²SCAN", "program": "dft", "known_error": "On alloys and other crystals with few anions or none in our tests, it missed measured formation enthalpies by 0.05 eV per atom and volumes by 1.5% on average. Its competing phases and elements may have used any of our builds. Put on one zero, their energies agreed within 0.13 meV per atom in nine of ten, but about one magnetic run in fifty ended in another state."}, "notes": ["A learned potential took the relaxation's first steps, and DFT finished it. No distortion of lower symmetry was looked for, except any that an order of spins or orbitals brings, so the crystal may be unstable against one.", "The hull is built from a list of measured and predicted phases of these elements, in the same method. Most of those were relaxed by a learned potential and then loosely by DFT, which in a few left the potential's cell as it was.", "In our tests the cohesive energies of 22 transition metals missed by 0.4 eV per atom on average, and a compound carries its elements' errors in proportion.", "The states at the Fermi level are averaged over about 0.1 eV.", "A label such as Ga1 counts that element's sites, in the structure's order.", "The formation energy is relative to fcc Rh and α-Ga."], "values": {"formation_energy_eV_per_atom": -0.577, "energy_above_hull_meV_per_atom": 0, "cohesive_energy_eV_per_atom": 4.28, "band_gap_eV": 0.0, "states_at_fermi_level_per_eV_per_atom": 0.18, "unenhanced_sommerfeld_coefficient_mJ_per_K2_per_mol_of_atoms": 0.42, "density_g_per_cm3": 9.0, "volume_Å3_per_atom": 14.91, "magnetic_order": "none", "dimensions_of_bonding": 3, "is_polar": false, "nearest_neighbours_Å": {"Rh–Ga": 2.53}, "neighbours": {"Rh": "9 Ga (8 at 2.53 to 2.60 and 1 at 3.03 Å) and 2 Rh at 3.12 Å", "Ga1": "4 Rh (1 at 2.53, 1 at 2.54 and 2 at 2.60 Å) and 6 Ga (5 at 2.66 to 2.74 and 1 at 3.26 Å)", "Ga2": "5 Rh (2 at 2.58, 2 at 2.59 and 1 at 3.03 Å) and 8 Ga (3 at 2.69 to 2.74 and 5 at 3.25 to 3.28 Å)"}, "lowest_mixture_of_other_formulas": [{"formula": "Rh3Ga5", "space_group": "P-1", "share_of_atoms": 0.667, "formation_energy_eV_per_atom": -0.633, "structure_is_from": "the Materials Project"}, {"formula": "RhGa3", "space_group": "Cmcm", "share_of_atoms": 0.333, "formation_energy_eV_per_atom": -0.449}], "energy_above_that_mixture_meV_per_atom": -6}, "structure": {"cell": {"a": 5.661, "b": 3.739, "c": 8.453}, "sites": [["Rh", "4c", 0.2377, 0.25, 0.1729], ["Ga", "4c", 0.341, 0.25, 0.4658], ["Ga", "4c", 0.4495, 0.25, 0.844]], "relaxed_in": "r²SCAN", "before_relaxation": {"source": "a calculated one from the Open Quantum Materials Database", "space_group": "Pnma", "cell": {"a": 5.773, "b": 3.733, "c": 8.522}, "sites": [["Rh", "4c", 0.2392, 0.25, 0.1709], ["Ga", "4c", 0.3407, 0.25, 0.4631], ["Ga", "4c", 0.4504, 0.25, 0.8427]]}}, "notes_on_the_results": {"notes": ["Another structure of this formula, one built by analogy with a form of IrGa₂, in space group Cmcm, lies 13 meV per atom above the crystal.", "The relaxed crystal is itself among the listed phases, one from OQMD.", "No lower state came from starting with parallel spins."]}, "run_times": {"relaxation_and_ground_state": ["The learned potential PET-MAD, first guess at the structure, which DFT may not use (12 atoms): 11 s on 4 vCPUs (AMD EPYC).", "r²SCAN single point, 5 runs (12 atoms): from 9 s (168 k-points, light settings) to 24 s (480 k-points) on 4 vCPUs (AMD EPYC), summing to 81 s.", "r²SCAN relaxation, 2 runs (12 atoms): 11 s (210 k-points, 7 steps) and 18 s (480 k-points, 5 steps) on 16 vCPUs (AMD EPYC).", "r²SCAN single point with band energies (12 atoms, 240 k-points, bands at 240 k-points): 16 s on 16 vCPUs (AMD EPYC).", "Together these used 18 vCPU-minutes."]}}